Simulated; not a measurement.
{"formula": "NbC", "space_group": "Fm-3m", "property": "the optical frequencies, with the atoms that move in each", "method": {"name": "lattice dynamics at Γ, starting from the crystal as relaxed in LAK", "program": "VASP 6.6.1", "run_in": "LAK", "as_run": ["VASP calculated the vibrations at Γ from displacements in LAK, for the relaxed crystal."], "in_general": "The harmonic frequencies at the zone centre of the primitive cell are calculated in the ground state's own method and magnetic order, for a metal or an insulator. They leave out the longitudinal shift, anharmonicity and the rest of the zone, so they can't show that a crystal is stable. Against 15 or more crystals' measurements, r²SCAN's and HSE06's highest frequency was typically 2 or 3% off, more if soft. Our DFT code gives the force constants, or VASP the forces on displaced atoms, from which our own scripts take them. The scripts impose the crystal's symmetry and the acoustic sum rule, and find the modes."}, "notes": ["VASP calculated the vibrations at Γ from displacements in LAK, for the relaxed crystal."], "values": {"lowest_optical_vibration_at_Γ_in_cm⁻¹": 502, "highest_vibration_at_Γ_without_the_longitudinal_shift_in_cm⁻¹": 502}, "structure": {"cell": {"a": 4.51}, "sites": [["Nb", "4a", 0, 0, 0], ["C", "4b", 0.5, 0.5, 0.5]], "relaxed_in": "LAK", "starting_structure": "a measured one from the Crystallography Open Database"}, "notes_on_the_results": {"notes": ["Optical vibrations at Γ in cm⁻¹: 502 (×3). Its kinetic energy is 89% C and 11% Nb.", "Each element's frequency in cm⁻¹, if one of its atoms moved in every primitive cell, all in step, with the other atoms held, as a root mean square over sites and directions: Nb 170 and C 472. That leaves out the forces between an atom and its own copies, the nearest 3.2 Å away, so an atom that moved alone could be far faster. The root mean square of all the frequencies at Γ, with the three acoustic ones as zero, is 355 cm⁻¹."]}, "run_times": {"this_calculation": ["VASP, LAK forces in one displaced cell for Γ phonons, 2 runs (2 atoms, 21×21×21 k-mesh): 47 to 56 s each on 16 vCPUs (AMD EPYC)."]}}